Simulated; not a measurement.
{"formula": "Ba2Zn3", "space_group": "Immm", "property": "a calculation that gave no result", "of": {"calculation": "a search for hops corrected by DFT", "settings": {"ion": "Zn", "by": "interstitial", "directions": 1}}, "method": {"name": "a search for hops corrected by DFT, for the crystal as relaxed in r²SCAN", "program": "UPET 0.3.1, and the DFT code"}, "structure": {"cell": {"a": 4.5, "b": 6.298, "c": 10.504}, "sites": [["Ba", "4i", 0, 0, 0.3243], ["Zn", "2b", 0, 0.5, 0.5], ["Zn", "4g", 0, 0.1996, 0]], "relaxed_in": "r²SCAN", "starting_structure": "a calculated one from the Alexandria database"}, "ground_state": {"method": "r²SCAN", "program": "dft", "energy_above_hull_meV_per_atom": 0, "magnetic_order": "none"}, "notes_on_the_results": {"notes": ["No barrier is given for interstitial Zn, since one candidate hop's saddle wasn't reached or wasn't sought, and the learned potential's rough energy halfway along it, 0.23 eV in this supercell, leaves open that this hop gives a lower path, once 0.20 eV is allowed for that energy's error. The search ran in the learned potential PET-MAD, in a supercell of 60 atoms that repeats every 12.2 Å, with the crystal's lattice held. The interstitial is neutral, since the crystal is a metal. In PET-MAD the perfect supercell is slightly unstable: relaxed from small random shifts, its atoms end up to 0.36 Å from their sites, and its energy falls by 3.3 meV per atom, or 0.20 eV in all. The hops are those of the distorted supercell, with one of each kind standing for the rest. As the potential relaxes it in this supercell, without DFT, the interstitial can rest in several forms. Form A is a pair of Zn atoms 2.36 Å apart that share one Zn1 site. Form B, which is 0.17 eV higher, is a pair of Zn atoms 5.37 Å apart that share one Zn2 site. Form C, which is 0.18 eV higher, is at (0.00, 0.50, 0.08), with 2 Zn at 2.43 Å and 5 Ba at 3.13 to 3.64 Å. Form D, which is 0.47 eV higher, is a pair of Zn atoms 2.15 Å apart that share one Zn2 site. In r²SCAN, form A is the lowest, and form C is 0.18 eV higher, form B is 0.18 eV higher and form D is 0.18 eV higher. As DFT relaxed form D, an atom moved 0.8 Å, so its energy may be another form's. Energies are counted from the interstitial's lowest form, and the potential's values, in the same supercell, are in brackets. Those values, all of the potential's other figures below and the lengths of the hops come from structures that the potential relaxed and DFT didn't. The interstitial's hops calculated in r²SCAN are one from form C to form D, in which 2 atoms move together, by 1.65 and 0.80 Å, with its saddle at 0.27 eV (0.41); one from form B to form B, of 1.70 Å along c, at 0.27 eV (0.28); one from form B to form C, in which 2 atoms move, but not in step, by 1.69 and 0.76 Å, at 0.28 eV (0.28); one from form B to form D, in which 3 atoms move, but not in step, by 1.69, 0.80 and 0.76 Å, at 0.28 eV (0.41); one from form D to form D, in which the interstitial only turns in place, 2 atoms moving by 1.62 and 1.40 Å, at 0.28 eV (0.41); one from form A to form C, in which 2 atoms move, but not in step, by 3.08 and 1.03 Å, at 0.48 eV (0.44); one from form C to form D, in which 3 atoms move together, by 2.25, 2.04 and 1.43 Å, at 0.50 eV (0.44); one from form B to form D, in which 4 atoms move together, by 2.25, 2.04, 1.43 and 0.76 Å, at 0.51 eV (0.45); one from form A to form D, in which 3 atoms move together, by 2.23, 1.43 and 1.03 Å, at 0.54 eV (0.48). The potential's own energies, on structures that it relaxed and DFT didn't, give 0.44 eV in this supercell. Taken as they stand, DFT's give a path along c at 0.48 eV. That figure is at best an upper limit, and doesn't count as a value. DFT starts each form from the potential's structure, and can relax it into another, so two forms with one energy in DFT may have become the same. The potential's own figures are also in doubt, since the interstitial's forms shift against each other by 0.45 eV between supercells of 60 and 240 atoms. Within one search, any second potential only recalculates the energies, with no atom moved, and its figures aren't given here."]}, "run_times": {"this_calculation": ["The learned potential PET-MAD, relaxations and nudged elastic bands for an interstitial's hops, then single points of the smaller cell in PET-OMat (61 atoms, at least 17 paths, minima and saddles relaxed again with 241 atoms): 20 min on 16 vCPUs (AMD EPYC).", "The learned potential PET-MAD, finite-difference Hessian to precondition DFT's steps, 13 runs (61 atoms): 33 to 59 s each on 4 vCPUs, summing to 9.7 min.", "r²SCAN single point, 49 runs (61 atoms, 36 k-points): 81 s to 2.5 min each on 16 vCPUs, summing to 85 min.", "Together these used 29 vCPU-hours."]}}